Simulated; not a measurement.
{"formula": "MgHfIr2", "space_group": "P4/mmm", "property": "optical response and colour of a metal", "method": {"name": "r²SCAN", "program": "dft", "known_error": "In our tests on 21 metals, its reflectance near 633 nm missed the measured one by 4 percentage points in the median, but by 19 to 28 in copper, TiN and AuAl₂, and in an earlier test by 38 in VN."}, "notes": ["The spectrum is that of independent particles, without local fields or spin–orbit coupling. The free electrons' damping isn't calculated, but taken as 0.1 eV. The transitions between bands are smeared by 0.1 eV, and their lifetimes, which would smooth peaks and dips, are left out.", "A reflectance is a flat surface's at normal incidence, and the colour is that of its mirror reflection in daylight. They and ε are means over polarisations. The film is free-standing and has that mean ε, and the sunlight is AM1.5G. The sphere is far smaller than the wavelength, and a value for a range is a mean over photon energy.", "The lowest plasmon is taken as the first energy at which ε₁ rises through zero with an ε₂ under 2, or under 5 if that zero is sharp. The strongest peak of energy loss can lie far higher. Over 8 eV ε₁ often grazes zero, so the plasmon can be many eV wide, and another zero could have counted. Its energy hasn't been tested against measurement."], "values": {"unscreened_plasma_energy_of_free_electrons_eV": 2.84, "least_unscreened_plasma_energy_over_polarisations_eV": 2.34, "polarisation_of_plasmon_and_onset": "along c", "lowest_plasmon_eV": 16.68, "interband_onset_eV": null, "reflectance_percent": {"450 nm": 48, "550 nm": 55, "633 nm": 56, "650 nm": 57}, "permittivity_at_633_nm": {"ε1": -0.81, "ε2": 25}, "interband_ε2": {"0.5 eV": 67, "0.75 eV": 43, "1 eV": 36, "1.25 eV": 36, "1.5 eV": 34, "2 eV": 24, "3 eV": 11, "5 eV": 14}, "plasmonic_quality_−ε1/ε2_at_633_nm": 0.03, "colour_CIELAB": {"L*": 79, "a*": -3, "b*": 6, "C*": 7}, "sunlight_absorbed_by_an_opaque_piece_percent": 42, "daylight_through_a_10_nm_film_percent": 21, "width_of_hyperbolic_range_eV": 0.0, "absorption_of_a_small_sphere_in_water_um2_per_um3": {"400 to 700 nm": 15, "700 to 1350 nm": 4.1}, "mean_interband_ε2_from_800_to_2500_nm": 40}, "structure": {"cell": {"a": 4.41, "c": 3.288}, "sites": [["Mg", "1a", 0, 0, 0], ["Hf", "1c", 0.5, 0.5, 0], ["Ir", "2e", 0, 0.5, 0.5]], "relaxed_in": "r²SCAN", "starting_structure": "a calculated one from the Open Quantum Materials Database"}, "ground_state": {"method": "r²SCAN", "program": "dft", "energy_above_hull_meV_per_atom": 43, "magnetic_order": "none"}, "notes_on_the_results": {"notes": ["The free electrons' plasma energy is 2.84 eV (2.3 across c and 3.6 along c). The plasmon is given for light polarised along c, where the crystal conducts best. That polarisation's ε₁ first rises through zero at 0.25 eV, but with an ε₂ of 173 that is too damped to count as a plasmon. The lowest zero that is sharp, or has little loss, is the plasmon at 16.68 eV.", "Up to 8 eV, the mean ε₂ of the transitions between bands has local peaks of 82 at 0.4 eV and 15 at 4.2 eV. For light polarised along c, the ε₂ of the transitions between bands is already over 1 at 0.3 eV, the lowest energy that is looked at, so no onset is given. A clear window, in which it stays under 1 just above the plasmon, is looked for only where the plasmon lies under 5 eV.", "At 633 nm, by axis, ε is −2.5 + 30i across c and 2.6 + 15i along c. Depending on the polarisation, it reflects 61% across c and 46% along c, a contrast of 16 points by the unrounded values.", "The absorption of a small sphere of it in water has no strong, clear peak between 0.5 and 5 eV, but rises to 36 μm² per μm³ by 5 eV. The sphere's plasmon needs ε₁ near −3.5 and a small ε₂.", "From 0.43 eV to 1.78 eV, ε₁ is negative for one polarisation and positive for another, and that is the widest of several such stretches. But to count as hyperbolic it has to be larger in size than ε₂ in both, and no such range is 0.05 eV wide. Within that stretch it comes nearest at 0.96 eV, where ε is 35 + 36i across c and −37 + 39i along c.", "The remaining notes are on the crystal's structure and ground state.", "The crystal lies 43 meV per atom above another structure of this formula, one from the Materials Project in space group Fm-3m."]}, "run_times": {"this_property": ["r²SCAN single point with independent-particle optics (4 atoms, 882 k-points, 441-point k-mesh for the optics, 72 bands, k·p interpolation between the k-points): 56 s on 4 vCPUs (Intel Xeon)."]}}